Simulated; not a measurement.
{"formula": "MgCd4O5", "space_group": "I4/m", "property": "orbital make-up of the electronic states", "method": {"name": "r²SCAN, with Löwdin's projections of the states", "program": "our DFT code", "known_error": "In our tests on 61 crystals, our DFT code and VASP agreed within 0.05 eV on a centre and 1 point on a share nine times in ten, but another choice of orbitals often changes a share by 10 to 60% of itself, and typically moves a centre by 0.1 eV, or by 0.3 for an early metal's d and 0.7 for a metal's p."}, "notes": ["Our DFT code projects the states on free atoms' orbitals, made orthogonal by Löwdin's method, and our own script averages over energy, so counts and shares are approximate.", "A shell's centre is the mean energy of the middle 80% of its filled states, over all its element's atoms, and its marks are the means around their 10% and 90% points. Its count includes its share of the bonds, so a formally empty shell has one too.", "What a shell has below the lowest energy that is counted, as in the 2s bands of N, O and F, is left out, so its count can be short.", "In our tests against measurement (in arXiv:1505.05245 and arXiv:2007.11150), r²SCAN put the d states of Zn and Cd 1.6 to 3.2 eV too high.", "Energies are from the valence-band top, and states are counted down to −12 eV, or −17 for Cd 4d. A shell may have gaps between its marks, so its centre is a mean and needn't be a level. Weight in a distant band can pull a mark far out, and the centre too.", "The shares of the highest filled and the lowest empty state are means over any states that are degenerate with them. Those within 0.3 eV can differ, since a flatter band nearby can outweigh that state.", "The remaining notes are on the crystal's structure and ground state.", "The gap of an oxide of Zn, Cd, In or tetravalent Sn in r²SCAN is often half the real one."], "caution": "Some of these results are doubtful; see the notes after them.", "structure": {"cell": {"a": 7.316, "c": 4.623}, "sites": [["Mg", "2a", 0, 0, 0], ["Cd", "8h", 0.2016, 0.4023, 0], ["O", "2b", 0, 0, 0.5], ["O", "8h", 0.0878, 0.7193, 0]], "relaxed_in": "r²SCAN", "starting_structure": "a calculated one from the Alexandria database"}, "values": {"filled_shells": {"Cd 4d": {"electrons_per_atom": 9.9, "centre_eV": -6.91, "lower_mark_eV": -7.5, "upper_mark_eV": -5.4}, "O 2p": {"electrons_per_atom": 5.3, "centre_eV": -2.27, "lower_mark_eV": -5.5, "upper_mark_eV": -0.6}}, "shares_within_0.3_eV_of_the_valence_band_top_percent": {"O 2p": 85, "Cd 4d": 13, "the rest": 2}, "shares_within_0.3_eV_of_the_conduction_band_bottom_percent": {"O 2p": 13, "the rest": 87}, "shares_of_the_highest_filled_state_percent": {"O 2p": 86, "Cd 4d": 13, "the rest": 1}, "shares_of_the_lowest_empty_state_percent": {"O 2p": 6, "the rest": 94}}, "ground_state": {"method": "r²SCAN", "program": "our DFT code", "energy_above_hull_meV_per_atom": 45, "magnetic_order": "none"}, "notes_on_the_results": {"notes": ["The rest of the states lies in shells that aren't named, such as most elements' outer s, or in no orbital, as between the atoms. At the conduction-band bottom it is so large that the named shells are a poor description. Most metals' empty p shells aren't projected on, so their neighbours' counts and shares take in part of that weight."]}, "run_times": {"this_property": ["Our DFT code, r²SCAN single point with density of states (10 atoms, 8×8×8 k-mesh, 14×14×14 k-mesh for the density of states): 16 s on 16 vCPUs (AMD EPYC)."]}}